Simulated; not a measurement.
{"material": "amorphous Zr₅₁Si₄₉ oxynitride with 33% N", "nominal_atomic_percent": {"N": 20.85, "O": 42.34, "Si": 18.04, "Zr": 18.77}, "how_its_cells_were_made": "The learned potential PET-MAD-S 1.6 cooled 6 melts of about 98 atoms (starting temperature 3800 to 4400 K) at 84 to 97 K/ps, with its pressure corrected to DFT's, to 45% of their starting temperature, and then to 300 K in a few ps. VASP, in r²SCAN+rVV10 without spin, then relaxed each glass's atoms and volume at 0 K. Springs kept the hot anions from pairing. So fast a quench leaves more disorder than a real glass has, and the composition may really crystallise or unmix.", "cell": "Number 2 of 6. One cell's values scatter about the glass's.", "atoms_in_the_cell": {"N": 22, "O": 43, "Si": 18, "Zr": 20}, "structure": {"method": "A learned potential's quench, last relaxed in r²SCAN+rVV10 by our DFT code.", "cubic_cell_side_angstrom": 11.081, "positions_angstrom": {"N": [[10.53, 8.35, 1.84], [9.05, 6.42, 6.59], [1.57, 8.68, 6.76], [6.17, 7.95, 5.57], [5.14, 7.94, 1.25], [7.22, 2.36, 4.87], [8.95, 6.1, 1.06], [4.72, 3.64, 10.3], [6.24, 1.03, 8.94], [6.45, 10.9, 4.23], [8.37, 10.23, 9.53], [0.67, 3.99, 3.18], [5.89, 4.93, 1.33], [0.96, 5.93, 6.49], [5.9, 10.34, 10.93], [8.58, 3.41, 1.8], [0.62, 6.53, 0.0], [2.45, 8.43, 1.52], [3.77, 6.78, 6.85], [9.61, 10.16, 3.81], [6.48, 5.51, 6.38], [7.56, 1.39, 0.16]], "O": [[6.2, 6.2, 3.49], [5.02, 9.67, 7.17], [10.22, 1.25, 1.49], [8.06, 0.93, 2.66], [9.6, 7.92, 10.36], [0.57, 1.16, 10.34], [4.58, 10.1, 2.63], [8.31, 10.62, 6.67], [1.06, 0.07, 7.96], [0.97, 0.04, 5.35], [2.54, 2.49, 4.0], [5.6, 1.9, 2.71], [7.9, 9.54, 1.69], [10.15, 4.92, 8.29], [3.25, 3.97, 1.72], [4.76, 1.61, 5.4], [2.85, 5.44, 4.49], [10.3, 9.29, 7.87], [3.19, 10.27, 5.2], [6.98, 7.88, 10.66], [10.01, 1.74, 4.37], [2.14, 6.44, 8.76], [4.31, 3.73, 7.41], [0.88, 10.63, 1.69], [3.22, 0.59, 10.07], [3.56, 5.84, 10.93], [4.5, 8.55, 9.61], [7.96, 4.4, 10.26], [4.05, 7.98, 3.83], [10.42, 4.26, 5.61], [10.42, 3.99, 11.0], [3.52, 0.95, 7.59], [1.18, 9.19, 3.81], [8.31, 7.71, 3.3], [1.63, 1.92, 1.64], [7.27, 3.49, 7.96], [1.71, 2.72, 6.6], [1.43, 8.97, 9.47], [7.89, 8.24, 8.26], [8.24, 4.91, 3.98], [5.86, 6.06, 8.86], [5.16, 4.13, 4.52], [2.03, 3.71, 9.3]], "Si": [[8.76, 9.74, 7.9], [4.36, 4.58, 0.63], [7.14, 0.18, 10.1], [8.97, 4.5, 0.49], [9.1, 8.98, 2.68], [8.24, 8.55, 9.89], [0.81, 9.58, 8.1], [2.09, 7.0, 7.13], [1.02, 8.99, 2.16], [5.52, 8.69, 10.89], [10.43, 5.5, 6.74], [8.64, 1.76, 1.41], [1.71, 9.62, 5.33], [0.62, 0.99, 0.8], [10.23, 7.13, 0.61], [2.08, 3.2, 2.57], [5.89, 1.45, 4.26], [3.98, 8.6, 2.31]], "Zr": [[9.82, 3.67, 3.7], [1.49, 4.26, 5.21], [6.38, 10.99, 1.91], [6.54, 2.9, 9.86], [0.51, 4.92, 9.73], [4.63, 6.14, 4.9], [2.02, 1.6, 8.92], [6.55, 4.01, 3.08], [7.76, 6.66, 5.05], [0.02, 0.29, 3.56], [3.92, 4.97, 8.86], [5.97, 3.44, 6.34], [5.48, 7.66, 7.52], [7.76, 5.44, 8.08], [8.33, 0.5, 4.88], [2.31, 7.55, 10.63], [2.77, 1.31, 5.75], [5.11, 9.55, 5.01], [6.88, 6.77, 1.67], [4.59, 10.87, 8.88]]}}, "density": {"method": "The volume that VASP's r²SCAN+rVV10 gave after the learned potential's quench.", "known_error": "It was 4% from the measured density (root mean square) in 45 oxide glasses and dense films.", "g_per_cm3": 4.06}, "thermal_conductivity": {"method": "Calculated by the harmonic theory of Allen and Feldman, in r²SCAN+rVV10 without spin, by our plane-wave PAW DFT code. That relaxed the cell's atoms again at its volume, to 0.003 eV/Å, and found its force constants by perturbation theory, at 500 eV and Γ. They were interpolated to 4×4×4 wavevectors, with the long-ranged forces of the Born charges. A mode's diffusivity sums its couplings to the others by the heat flux, and we gave that sum's delta function a Gaussian's standard deviation of 1.3 meV, which is four spacings of the lower half of the modes. The modes have Bose–Einstein statistics, and the structure is frozen at every temperature. Anharmonicity, the long free paths of sound waves, any electrons' heat and a film's interfaces are left out.", "known_error": "It usually reads low, and it failed its check on films. For about 55 bulk oxide glasses at room temperature, it gave a median 0.8 of the measured value, and 0.65 to 1.1 for eight in ten. About a quarter of those were measured as diffusivities, which we multiplied by our own heat capacities. For 19 oxide and nitride films the median was 0.8 too, but that range was 0.5 to 1.6, and it predicted the changes between one laboratory's films no better than assuming none. In–Zn and In–Ga–Zn oxides read 0.45 to 0.75, and no oxide of Hf or Zr could be checked. Other temperatures are nearly unchecked, and the cold values can be much lower still, as Si₃N₄'s was at 100 K.", "at_300_k_w_per_m_k": 0.826, "along_x_y_and_z_at_300_k_w_per_m_k": [0.851, 0.805, 0.822], "by_temperature_w_per_m_k": {"100 K": 0.39, "150 K": 0.553, "200 K": 0.672, "250 K": 0.76, "300 K": 0.826, "400 K": 0.914, "500 K": 0.966, "600 K": 0.999}}, "dielectric_response": {"method": "Perturbation theory in r²SCAN+rVV10 by our DFT code, on a shifted 2×2×2 mesh, with the ions' part from the harmonic modes at Γ. One soft mode can dominate that part in a cell.", "known_error": "These weren't themselves checked against measurements. In 356 oxide cells both constants were a median 2% above those of a method in VASP, whose static constant erred by about 25% against measured oxides. That one was 1.6 to 1.8 times too high for five of nine films with much La or Zr, and only 0.4 to 0.6 of the four highest measured constants, those of Nb₂O₅, SrTa₂O₆, LaLuO₃ and a bismuth borate.", "electronic_dielectric_constant": 4.12, "static_dielectric_constant": 12.4, "mean_born_charges_e": {"N": -2.68, "O": -2.26, "Si": 3.5, "Zr": 4.67}}, "run_times": ["r²SCAN+rVV10 relaxation, perturbation theory with a field and Allen–Feldman sums in our DFT code (103 atoms): 557 s on 16 vCPUs (AMD EPYC)."]}